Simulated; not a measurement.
{"material": "amorphous SiO₂/largely crystalline HfO₂ with an oxide layer of 50% La and 50% Pm", "family": "dipole layers between amorphous silica and largely crystalline hafnia", "design": {"dopant": "La", "codopant": "Pm", "share": 50}, "added_cations_1e14_per_cm2": {"La": 3.63, "Pm": 3.63}, "method": "Learned potentials made this structure. NEP89 quenched the two films, and PET-MAD relaxed them, and then, with every mass set to 25 u, melted the middle of the stack at 5000 K, held it at 3200 K for 4.5 ps, cooled it to 1400 K in 9 ps and then to 100 K, and relaxed it. r²SCAN in our DFT code at 500 eV (PAW, Γ point, dipole correction) then relaxed it for up to 12 steps, towards 0.12 eV/Å. Atoms tagged 0 stayed where the potentials put them, and those tagged 2 moved as one body. The undoped stacks' and crystalline oxides' values were calculated beforehand in our DFT code, with the same PAW files. A threshold shift is the vacuum step of a blank, which is the same stack with a layer of HfO₂, less this stack's. The learned potential is poor for open 4f shells, so it melted La in place of Pm, and only the DFT relaxation tells the two apart. There Pm is trivalent, with its 4f electrons held in the core, so their levels are left out of the gap.", "check_against_measurements": "This method missed its check: for six elements, differences between mean shifts were 0.32 V off, where 0.25 was allowed and predicting no change gives 0.44. That supports a large change's direction, and not its size. The other quantities are unchecked. No measured shift was compared for Pm.", "limits": "There is no silicon channel, gate metal or fixed charge, and the layer was put at the interface by hand. The potentials have no explicit long-range electrostatics. PET-MAD's energies favour large dipoles more than r²SCAN's do, so it probably exaggerates differences between layers. The slab's free faces can set its gap. The melt's height is fixed by an assumed volume for each oxide, which the added thickness mostly repeats.", "note": "This is one small glass. Its step scatters from glass to glass by 0.6 to 1.2 V, depending on the layer, so only the mean of many is a prediction. A state's shares are as our DFT code divides it among the atoms, and another division would give other shares.", "caution": "Some of these results are doubtful; see the notes after them.", "zero_of_the_shifts": "The blank only adds HfO₂ to HfO₂, which should shift nothing, yet its vacuum step lies 0.26 ± 0.05 V from that of the stack with no layer, for an unknown cause. So the zero of these shifts is unsure by about that much, and those from the blank were mostly more negative than the measured ones.", "threshold_shift_of_all_cells_V": {"mean": -0.675, "standard_error": 0.064, "cells": 128, "mean_from_the_stack_with_no_layer": -0.411}, "r2SCAN": {"vacuum_step_hafnia_less_silica_eV": -0.171, "slab_gap_eV": 3.545, "highest_filled_state_shares": {"O": 0.95, "Si": 0.01, "Hf": 0.02, "La": 0.01, "Pm": 0.01}, "lowest_empty_state_shares": {"O": 0.45, "Si": 0.06, "Hf": 0.03, "La": 0.35, "Pm": 0.11}, "threshold_shift_V": -1.735, "largest_force_left_eV_per_angstrom": 0.098, "dopants": {"La": {"effective_coordination_number": 4.83, "oxygen_bond_angstrom": 2.41, "share_of_its_oxygens_on_Si": 0.47, "share_of_its_oxygens_on_Hf": 0.58}, "Pm": {"effective_coordination_number": 5.32, "oxygen_bond_angstrom": 2.382, "share_of_its_oxygens_on_Si": 0.44, "share_of_its_oxygens_on_Hf": 0.56}}, "Si_O_Si_bridges": 42, "oxygens_on_one_Si": 12, "O_O_bonds": 0}, "structure_from_the_learned_potentials": {"cell_angstrom": [10.5, 10.5, 30.0], "elements": "O O O O O Si O Si O O O O Si O Si O Si O Si O O O O Si O Si Si Si O Si O O O Si O Si Si O Si Si O O Si O O Si O Si O O O O O O O Si Si O O O O Si O O O O O O Si O O Si O Hf O O O O Hf Hf O O Hf O O Hf O O Hf O Hf O O O O O Hf O Hf O O O O O O O Hf O O O Hf Hf Hf O O Hf O Hf Hf O O O Hf Hf Hf O O O O O O Hf Hf Hf O O Hf O O O O O O Hf O La O O O Pm La Pm La O Pm O Pm O O O O O La O", "tags": "00010111010101100110000000010110111000000010110111001100010111111011110112222121121122112121222212112222122121122112121222111122211211121111121211111111111111111111", "positions_angstrom": [[1.98, 3.914, 8.202], [7.871, 2.614, 8.32], [5.545, 5.747, 6.824], [5.483, 8.162, 10.752], [4.013, 0.08, 6.244], [1.658, 1.835, 12.06], [0.866, 3.232, 12.264], [1.066, 4.816, 11.992], [9.98, 6.447, 5.442], [8.706, 2.969, 17.02], [4.756, 4.007, 8.591], [5.522, 1.67, 13.606], [0.583, 4.335, 8.931], [7.214, 9.897, 9.755], [1.963, 9.572, 12.666], [0.914, 9.46, 9.181], [7.845, 2.907, 6.705], [7.096, 0.208, 12.237], [1.999, 0.063, 9.812], [8.814, 4.104, 6.184], [8.344, 1.584, 5.869], [6.611, 7.559, 8.501], [1.002, 4.284, 5.788], [5.262, 9.753, 6.86], [1.362, 9.98, 6.668], [8.335, 0.04, 6.392], [10.143, 5.045, 6.282], [9.215, 4.021, 15.855], [5.351, 8.254, 6.236], [5.958, 6.812, 11.53], [3.21, 2.091, 12.429], [2.798, 0.661, 8.495], [0.074, 5.759, 12.818], [8.079, 0.037, 10.988], [4.971, 6.587, 12.839], [9.176, 7.733, 6.08], [5.084, 4.227, 7.022], [10.095, 8.07, 7.377], [2.203, 3.553, 6.614], [0.196, 9.522, 7.733], [6.27, 3.27, 6.454], [4.989, 9.603, 8.447], [4.703, 2.672, 12.619], [9.394, 0.018, 7.647], [8.654, 1.519, 10.614], [5.817, 4.069, 10.015], [2.123, 1.965, 6.309], [3.811, 5.513, 13.293], [9.276, 9.538, 11.295], [4.124, 4.18, 16.49], [6.756, 10.362, 6.731], [8.835, 9.25, 5.463], [2.618, 5.266, 12.218], [0.899, 8.341, 12.665], [10.26, 2.956, 9.104], [2.582, 0.539, 6.896], [6.294, 7.138, 6.954], [2.59, 9.759, 11.105], [7.734, 7.048, 6.273], [3.232, 6.1, 14.678], [7.52, 3.937, 10.195], [6.824, 0.592, 13.787], [3.062, 9.402, 13.79], [2.042, 6.039, 17.114], [1.441, 1.421, 10.507], [10.331, 5.324, 7.885], [5.264, 2.978, 11.105], [0.725, 5.122, 10.368], [8.655, 2.798, 9.664], [4.609, 4.091, 13.443], [3.7, 4.014, 6.206], [6.06, 8.829, 9.4], [10.498, 3.174, 15.248], [1.834, 7.452, 23.03], [5.331, 0.768, 24.558], [0.083, 1.082, 22.732], [5.33, 3.576, 24.496], [5.06, 4.686, 19.925], [8.834, 2.201, 23.025], [4.065, 6.213, 16.689], [1.625, 1.13, 16.798], [1.831, 0.769, 24.553], [3.634, 3.311, 20.377], [7.493, 5.495, 19.745], [5.335, 8.829, 24.504], [5.335, 7.453, 23.035], [5.344, 7.627, 20.906], [8.837, 8.086, 20.78], [3.584, 10.117, 24.13], [3.018, 9.807, 18.454], [0.085, 10.119, 24.128], [5.998, 5.884, 17.327], [3.583, 1.083, 22.738], [8.834, 6.016, 24.555], [5.329, 6.015, 24.558], [7.088, 8.861, 22.553], [8.82, 1.52, 18.741], [0.083, 6.335, 22.736], [1.804, 0.897, 19.006], [0.326, 7.9, 18.721], [1.832, 6.015, 24.551], [3.583, 6.336, 22.735], [1.83, 3.576, 24.491], [7.083, 6.336, 22.743], [0.763, 9.116, 15.604], [3.577, 3.605, 22.541], [0.081, 4.865, 24.12], [6.951, 2.542, 18.746], [0.083, 8.856, 22.55], [5.385, 0.525, 16.659], [0.288, 3.719, 20.37], [3.58, 4.866, 24.122], [5.332, 2.201, 23.029], [7.964, 1.418, 14.549], [8.031, 0.335, 20.13], [7.085, 10.119, 24.134], [5.352, 2.411, 20.991], [1.832, 2.2, 23.022], [5.749, 6.458, 19.287], [1.837, 8.827, 24.499], [8.832, 3.577, 24.494], [0.078, 3.607, 22.537], [6.9, 3.637, 20.372], [1.71, 6.447, 19.119], [0.149, 9.022, 20.393], [8.885, 2.864, 20.654], [7.082, 3.61, 22.543], [7.084, 1.086, 22.744], [8.835, 8.828, 24.507], [0.297, 2.568, 18.728], [1.938, 10.162, 20.682], [7.082, 4.866, 24.127], [6.946, 9.308, 20.488], [3.603, 9.018, 20.277], [10.399, 0.094, 19.129], [8.838, 0.77, 24.555], [6.686, 9.478, 16.685], [1.801, 2.315, 20.892], [7.781, 4.451, 15.136], [5.155, 10.164, 20.417], [3.195, 2.401, 18.666], [3.592, 8.859, 22.548], [3.783, 7.038, 18.74], [8.835, 7.455, 23.035], [10.432, 5.362, 19.31], [6.915, 6.653, 14.782], [8.023, 7.912, 16.14], [9.845, 5.48, 16.313], [5.593, 5.572, 10.545], [0.855, 7.079, 14.98], [6.239, 2.8, 16.516], [1.889, 3.464, 16.83], [8.851, 6.761, 18.191], [8.251, 0.223, 17.213], [10.037, 0.676, 15.507], [2.198, 4.763, 20.137], [3.282, 9.968, 16.045], [4.971, 8.019, 16.136], [6.782, 8.342, 18.65], [1.838, 7.62, 20.827], [7.456, 6.914, 12.129], [6.589, 9.707, 14.605], [9.767, 7.447, 11.274], [1.158, 0.571, 12.974]]}, "structure_after_r2SCAN": {"cell_angstrom": [10.5, 10.5, 30.0], "elements": "O O O O O Si O Si O O O O Si O Si O Si O Si O O O O Si O Si Si Si O Si O O O Si O Si Si O Si Si O O Si O O Si O Si O O O O O O O Si Si O O O O Si O O O O O O Si O O Si O Hf O O O O Hf Hf O O Hf O O Hf O O Hf O Hf O O O O O Hf O Hf O O O O O O O Hf O O O Hf Hf Hf O O Hf O Hf Hf O O O Hf Hf Hf O O O O O O Hf Hf Hf O O Hf O O O O O O Hf O La O O O Pm La Pm La O Pm O Pm O O O O O La O", "tags": "00010111010101100110000000010110111000000010110111001100010111111011110112222121121122112121222212112222122121122112121222111122211211121111121211111111111111111111", "positions_angstrom": [[1.98, 3.914, 8.202], [7.871, 2.614, 8.32], [5.545, 5.747, 6.824], [5.524, 8.241, 10.735], [4.013, 0.08, 6.244], [1.704, 1.871, 12.037], [0.944, 3.289, 12.241], [1.079, 4.87, 11.922], [9.98, 6.447, 5.442], [8.456, 3.303, 16.843], [4.756, 4.007, 8.591], [5.669, 1.919, 13.568], [0.583, 4.335, 8.931], [7.348, 9.848, 9.605], [1.993, 9.596, 12.607], [0.914, 9.46, 9.181], [7.845, 2.907, 6.705], [6.761, 0.323, 11.9], [2.001, 0.085, 9.806], [8.814, 4.104, 6.184], [8.344, 1.584, 5.869], [6.611, 7.559, 8.501], [1.002, 4.284, 5.788], [5.262, 9.753, 6.86], [1.362, 9.98, 6.668], [8.335, 0.04, 6.392], [10.143, 5.045, 6.282], [8.99, 4.108, 15.528], [5.351, 8.254, 6.236], [5.981, 6.86, 11.456], [3.26, 2.086, 12.431], [2.798, 0.661, 8.495], [0.096, 5.814, 12.751], [8.01, 0.066, 10.931], [4.984, 6.64, 12.744], [9.176, 7.733, 6.08], [5.084, 4.227, 7.022], [10.095, 8.07, 7.377], [2.203, 3.553, 6.614], [0.196, 9.522, 7.733], [6.27, 3.27, 6.454], [4.989, 9.603, 8.447], [4.712, 2.783, 12.584], [9.394, 0.018, 7.647], [8.684, 1.504, 10.566], [5.833, 4.116, 9.988], [2.123, 1.965, 6.309], [3.75, 5.63, 13.118], [9.128, 9.58, 11.479], [3.861, 4.34, 16.206], [6.756, 10.362, 6.731], [8.835, 9.25, 5.463], [2.637, 5.35, 11.973], [0.932, 8.365, 12.554], [10.26, 2.956, 9.104], [2.582, 0.539, 6.896], [6.294, 7.138, 6.954], [2.625, 9.78, 11.054], [7.734, 7.048, 6.273], [3.028, 6.28, 14.396], [7.532, 3.959, 10.178], [6.857, 0.704, 13.487], [3.127, 9.443, 13.672], [1.76, 6.153, 16.727], [1.47, 1.46, 10.482], [10.331, 5.324, 7.885], [5.246, 3.063, 11.07], [0.674, 5.151, 10.328], [8.657, 2.808, 9.665], [4.511, 4.206, 13.372], [3.7, 4.014, 6.206], [6.101, 8.857, 9.372], [10.36, 3.332, 15.096], [1.635, 7.648, 22.643], [5.132, 0.966, 24.171], [-0.116, 1.279, 22.344], [5.131, 3.773, 24.109], [4.877, 4.831, 19.47], [8.635, 2.398, 22.638], [3.862, 6.397, 16.36], [1.543, 1.282, 16.431], [1.632, 0.966, 24.166], [3.442, 3.516, 20.007], [7.28, 5.666, 19.378], [5.136, 9.026, 24.117], [5.135, 7.65, 22.647], [5.124, 7.78, 20.51], [8.658, 8.237, 20.399], [3.385, 10.314, 23.742], [2.833, 9.938, 18.142], [-0.114, 10.316, 23.74], [5.835, 6.012, 16.889], [3.384, 1.28, 22.351], [8.635, 6.213, 24.168], [5.13, 6.212, 24.17], [6.888, 9.058, 22.166], [8.638, 1.701, 18.339], [-0.116, 6.532, 22.349], [1.638, 1.064, 18.654], [0.14, 8.086, 18.367], [1.633, 6.212, 24.164], [3.384, 6.533, 22.348], [1.631, 3.773, 24.103], [6.884, 6.534, 22.355], [0.708, 9.203, 15.339], [3.378, 3.802, 22.153], [-0.118, 5.062, 23.733], [6.723, 2.612, 18.448], [-0.116, 9.053, 22.162], [5.179, 0.699, 16.365], [0.098, 3.889, 19.978], [3.38, 5.062, 23.735], [5.133, 2.398, 22.642], [8.289, 1.258, 13.905], [7.924, 0.456, 19.757], [6.886, 10.316, 23.747], [5.141, 2.605, 20.62], [1.633, 2.398, 22.635], [5.562, 6.626, 18.895], [1.637, 9.024, 24.112], [8.633, 3.774, 24.107], [-0.121, 3.804, 22.15], [6.706, 3.797, 19.999], [1.507, 6.618, 18.755], [-0.054, 9.23, 20.009], [8.7, 3.04, 20.264], [6.882, 3.807, 22.156], [6.884, 1.283, 22.357], [8.636, 9.025, 24.12], [0.158, 2.745, 18.333], [1.736, 10.359, 20.339], [6.882, 5.063, 23.74], [6.771, 9.486, 20.115], [3.416, 9.206, 19.953], [10.247, 0.275, 18.689], [8.639, 0.967, 24.168], [6.485, 9.628, 16.344], [1.603, 2.499, 20.509], [7.576, 4.278, 14.686], [4.983, 10.335, 20.062], [3.022, 2.579, 18.311], [3.393, 9.056, 22.161], [3.564, 7.092, 18.358], [8.635, 7.652, 22.648], [10.256, 5.502, 18.865], [7.062, 6.54, 14.592], [7.874, 8.108, 15.871], [9.366, 5.742, 15.726], [5.619, 5.644, 10.443], [0.721, 7.119, 14.778], [5.894, 2.984, 16.298], [1.698, 3.579, 16.574], [8.662, 6.963, 17.886], [8.101, 0.446, 16.803], [10.03, 0.644, 15.244], [1.99, 4.954, 19.792], [3.162, 10.118, 15.827], [4.71, 8.274, 16.006], [6.614, 8.482, 18.311], [1.638, 7.81, 20.452], [7.491, 6.911, 12.016], [6.472, 9.903, 14.348], [9.768, 7.537, 11.202], [1.179, 0.596, 12.919]]}, "notes_on_the_results": {"known_limit": "Where our DFT code holds a lanthanide's 4f shell in the core, it uses pslibrary's PAW files with an added f projector. That projector was set by agreement with VASP, so a repeat in VASP isn't wholly independent. "}, "run_times": ["melt and quench of 2 cells with the learned potential PET-MAD, 64 runs (164 atoms): 2,078 to 4,706 s each on 4 vCPUs (AMD EPYC, Intel Xeon).", "r²SCAN relaxation in our DFT code, 128 runs (164 atoms): 149 to 1,070 s each on 16 vCPUs (AMD EPYC, Intel Xeon).", "HSE06 single point in our DFT code, 4 runs (164 atoms): 526 to 915 s each on 16 vCPUs (AMD EPYC, Intel Xeon)."]}